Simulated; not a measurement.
{"formula": "Y6Si2Se3S", "space_group": "C2/m", "property": "band gap", "method": {"name": "HSE06, without phonons or spin–orbit coupling", "program": "dft", "known_error": "In our tests HSE06 closed several narrow gaps, of up to 0.3 eV, and an optical one of 0.75 eV. A zero can also be false where the real crystal has a lower symmetry."}, "notes": ["The calculation keeps the crystal's symmetry, so it could miss a gap that needs orbitals or charges to order, or atoms to pair."], "values": {"band_gap_eV": 0.0}, "structure": {"cell": {"a": 17.843, "b": 4.069, "c": 8.199, "beta": 103.87}, "sites": [["Y", "4i", 0.1648, 0, 0.5951], ["Y", "4i", 0.1695, 0, 0.0752], ["Y", "4i", 0.4939, 0, 0.2547], ["Si", "4i", 0.3342, 0, 0.1688], ["Se", "2a", 0, 0, 0], ["Se", "4i", 0.3358, 0, 0.6647], ["S", "2c", 0, 0, 0.5]], "relaxed_in": "r²SCAN", "starting_structure": "a calculated one from the Alexandria database"}, "ground_state": {"method": "r²SCAN", "program": "dft", "energy_above_hull_meV_per_atom": 18, "band_gap_eV": 0.0, "magnetic_order": "none"}, "run_times": {"this_property": ["HSE06 single point with band energies (12 atoms, 80 k-points, bands at 12 k-points): 41 s on 16 vCPUs (AMD EPYC)."]}}